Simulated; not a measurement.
{"formula": "ZnSc4Se3", "space_group": "Cmmm", "property": "band gap", "method": {"name": "HSE06, without phonons or spin–orbit coupling", "program": "dft", "known_error": "In our tests HSE06 closed several narrow gaps, of up to 0.3 eV, and an optical one of 0.75 eV. A zero can also be false where the real crystal has a lower symmetry."}, "notes": ["The calculation keeps the crystal's symmetry, so it could miss a gap that needs orbitals or charges to order, or atoms to pair."], "values": {"band_gap_eV": 0.0}, "structure": {"cell": {"a": 7.914, "b": 10.969, "c": 3.767}, "sites": [["Zn", "2a", 0, 0, 0], ["Sc", "4h", 0.2442, 0, 0.5], ["Sc", "4i", 0, 0.2416, 0], ["Se", "2b", 0.5, 0, 0], ["Se", "4f", 0.25, 0.25, 0.5]], "relaxed_in": "r²SCAN", "starting_structure": "a calculated one from the Alexandria database"}, "ground_state": {"method": "r²SCAN", "program": "dft", "energy_above_hull_meV_per_atom": 45, "band_gap_eV": 0.0, "magnetic_order": "none"}, "run_times": {"this_property": ["HSE06 single point with band energies (8 atoms, 96 k-points, bands at 9 k-points): 24 s on 16 vCPUs (AMD EPYC)."]}}